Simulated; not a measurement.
{"formula": "Nb9MoO25", "space_group": "C2", "property": "plasma frequency and Fermi velocity", "method": {"name": "r²SCAN+U (U = 2.7 eV on Mo)", "program": "The DFT code and BoltzTraP2 26.3.1", "known_error": "In our tests on 28 metals, its plasma frequencies missed the measured ones by 13% in the median and were mostly too high, most of all in the magnets Fe and FeSn, at 1.7 and 2.6 times the measured."}, "notes": ["BoltzTraP2 interpolated the bands from 943 irreducible k-points. The sums over the Fermi surface are at 300 K, without spin–orbit coupling. The plasma frequency is Drude's, unscreened. All electrons are taken to have one mean free path λ, which isn't calculated. Correlations that make electrons heavier are left out.", "These figures depend on the U, and this method can leave a real Mott insulator metallic.", "These are the figures of the magnetic order that is given, and can change much with that order.", "The remaining notes are on the crystal's structure and ground state.", "r²SCAN+U can choose the wrong magnetic order, or give one to a crystal that really has none."], "caution": "The crystal's structure or ground state is in some doubt; see the notes after the results.", "structure": {"cell": {"a": 22.481, "b": 3.821, "c": 15.897, "beta": 135}, "sites": [["Nb", "2a", 0, 0, 0], ["Nb", "4c", 0.0971, 0.9725, 0.3181], ["Nb", "4c", 0.124, 0.9639, 0.807], ["Nb", "4c", 0.183, 0.476, 0.559], ["Nb", "4c", 0.2209, 0.9678, 0.1238], ["Mo", "2b", 0, 0.2199, 0.5], ["O", "2a", 0, 0.479, 0], ["O", "4c", 0.0154, 0.9693, 0.7365], ["O", "4c", 0.0498, 0.9753, 0.1672], ["O", "4c", 0.0568, 0.4707, 0.4827], ["O", "4c", 0.074, 0.9693, 0.6308], ["O", "4c", 0.1112, 0.472, 0.3634], ["O", "4c", 0.1173, 0.9722, 0.0675], ["O", "4c", 0.1484, 0.4675, 0.8072], ["O", "4c", 0.1588, 0.9724, 0.5104], ["O", "4c", 0.1768, 0.9683, 0.9636], ["O", "4c", 0.2132, 0.9711, 0.39], ["O", "4c", 0.2211, 0.4701, 0.7057], ["O", "4c", 0.2478, 0.9681, 0.859]], "relaxed_in": "r²SCAN+U (U = 2.7 eV on Mo)", "starting_structure": "a guess, made by putting other elements into another crystal's structure, and relaxing or resizing it with learned potentials"}, "values": {"plasma_frequency_eV": 0.56, "rms_fermi_velocity_1e5_m_per_s": 1.0, "resistivity_times_mean_free_path_1e-16_ohm_m2": 208, "lowest_plasma_frequency_eV": 0.38, "highest_plasma_frequency_eV": 0.81, "resistivity_times_mean_free_path_along_best_axis_1e-16_ohm_m2": 119, "resistivity_times_mean_free_path_along_worst_axis_1e-16_ohm_m2": 335, "spin_polarisation_of_current_percent": 27}, "ground_state": {"method": "r²SCAN+U", "program": "dft", "energy_above_hull_meV_per_atom": 15, "magnetic_order": "ferromagnetic"}, "notes_on_the_results": {"notes": ["The plasma frequency is 0.81 eV along b, 0.38 normal to the ab plane and 0.38 along a, with a root mean square of 0.56.", "The resistivity times λ is 119 × 10⁻¹⁶ Ω m² along b, 333 at 12° from the normal to the ab plane and 335 at 12° from a, with a harmonic mean of 208.", "The mean plasma frequency is 0.45 eV for the majority spin and 0.34 eV for the minority spin, which add in squares. In these sums the two spins have 0.15 and 0.02 states per eV and atom, with root-mean-square velocities of 0.85 and 1.84 × 10⁵ m/s. With one relaxation time, the current's spin polarisation is 27%, in favour of the majority spin.", "The remaining notes are on the crystal's structure and ground state.", "The ground state's Fermi level lies about 0.2 eV above a gap of about 2.7 eV, with 1 electron between them for every 35 atoms. A functional without exact exchange, or a high symmetry, can spread out a carrier that the real crystal traps.", "The crystal comes out as a metal with its U, which suits insulators: a U favours moments, and an order of charges or orbitals that would open a gap can be missed."]}, "run_times": {"this_property": ["r²SCAN+U single point with band energies, 8 runs (35 atoms, 240 k-points, spin-polarised): from 3.0 min (bands at 60 k-points) to 7.2 min (bands at 471 k-points) on 16 vCPUs (AMD EPYC), summing to 46 min.", "BoltzTraP2, band interpolation and Boltzmann transport, 4 runs (35 atoms, 10 bands): from 2 s (60 irreducible k-points) to 5 s (943 irreducible k-points) on 4 vCPUs, summing to 11 s.", "Together these used 12 vCPU-hours."]}}